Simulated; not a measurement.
{"material": "amorphous Hf₅₃Ta₄₇ oxide", "family": "amorphous high-κ oxides", "design": {"base": "Hf", "second": "Ta", "second_percent": 47, "third": null, "third_percent": 0, "fourth": null, "fourth_percent": 0, "nitrogen": 0}, "nominal_atomic_percent": {"Hf": 16.38, "O": 69.09, "Ta": 14.53}, "method": "One cell of this glass, which learned potentials quenched from the melt and DFT then relaxed. One cell's values scatter about the glass's. Springs kept the hot anions from pairing. So fast a quench leaves more disorder than a real glass has, and the composition may really crystallise or unmix. VASP then calculated the cells in r²SCAN+rVV10 at one k-point, without spin. A cell counts as relaxed if no force is over 0.15 eV/Å. A learned potential proposes how the ions follow a strain or a field, and directions in which it slides are pinned. That can leave one cell's modulus a fifth too high. The moduli are Voigt's averages, an upper bound. Neighbours are counted within 1.32 times the cation's usual distance to its three nearest anions, and their means are over the cations. The mean bond length averages each kind of bond's median. The formation energy is from the elements' crystals and molecules, whose runs had their own cutoff and k-meshes, with no correction. The electrons' responses are plain r²SCAN's. The spectrum is of independent electrons on a finer mesh, with the empty bands raised by HSE06's shift. Tauc's line is fitted where α is 30,000 to 200,000 per cm, and no gap is given where it ends well below the cells' lowest transitions. The index is at 633 nm, from ε∞ in a finite field, with that spectrum's dispersion.", "check_against_measurements": {"summary": "Against measurements on dense films and bulk glasses of oxides and oxynitrides, this method's mean error, and its root-mean-square error in a change, were: density 1% low and 5% (45 cases); Young's modulus 18% low and 21% (29 cases); index 1% high and 3% (34 cases); dielectric constant κ 3% low and 37% (76 cases); Tauc gap 13% low and 23% (31 cases, and 1 with no value). Over amorphous materials of all sorts, they were 1% high and 2% for 50 bond lengths, and 1% high and 13% for 53 coordination numbers. No formation energy or thermal conductivity was compared.", "properties": {"density": {"bar": "met", "least_change_taken_as_resolved": "12%"}, "Young's modulus": {"bar": "missed, with an error in a change of 21% (23% among films), against a bar of 11% and 64% for predicting no change", "least_change_taken_as_resolved": "26%"}, "refractive index": {"bar": "missed, with an error in a change of 4.1% among films, against a bar of 3.5% and 19% for predicting no change", "least_change_taken_as_resolved": "7%"}, "dielectric constant κ": {"bar": "missed, with an error in a change of 37% (45% among films), against a bar of 15% and 90% for predicting no change", "least_change_taken_as_resolved": "57%"}, "Tauc gap": {"bar": "missed, with an error in a change of 23%, against a bar of 9% and 39% for predicting no change", "least_change_taken_as_resolved": "26%"}, "mean bond length": {"bar": "missed, with an error in a change of 2.7% among films, against a bar of 2% and 22% for predicting no change", "least_change_taken_as_resolved": "4%"}, "mean coordination number": {"bar": "missed, with an error in a change of 13% (15% among films), against a bar of 10% and 69% for predicting no change", "least_change_taken_as_resolved": "17%"}}}, "atoms_in_the_cell": {"Hf": 16, "O": 67, "Ta": 14}, "density_g_per_cm3": 8.48, "youngs_modulus_gpa": 108.446, "mean_coordination": 5.967, "mean_bond_length_angstrom": 2.045, "formation_energy_ev_per_atom": -3.359, "bulk_modulus_gpa": 92.253, "shear_modulus_gpa": 41.58, "failures": [], "structure_from_the_learned_potential": {"cubic_cell_side_angstrom": 10.89, "positions_angstrom": {"Hf": [[6.861, 10.863, 7.939], [1.408, 1.172, 2.622], [2.936, 9.275, 0.623], [7.952, 6.475, 10.227], [9.031, 1.164, 2.272], [7.11, 7.69, 6.644], [3.974, 4.499, 3.16], [6.802, 10.213, 4.81], [4.891, 6.718, 0.705], [6.477, 3.862, 5.258], [10.144, 9.393, 0.512], [4.493, 8.122, 3.737], [10.386, 3.725, 0.388], [0.773, 3.509, 8.162], [3.898, 8.569, 8.409], [1.004, 10.259, 8.092]], "O": [[6.905, 2.562, 1.266], [8.449, 7.288, 8.207], [4.788, 8.774, 1.794], [7.883, 4.828, 8.896], [9.929, 3.201, 9.29], [7.79, 0.146, 3.404], [5.638, 8.796, 7.487], [3.553, 7.417, 5.544], [10.672, 4.718, 4.254], [9.381, 7.709, 10.807], [2.444, 9.749, 9.521], [7.431, 1.277, 9.663], [0.236, 8.401, 8.394], [1.199, 4.208, 10.169], [9.099, 3.319, 2.364], [5.551, 0.147, 0.652], [4.808, 10.215, 4.175], [6.396, 5.216, 0.637], [6.377, 8.178, 4.697], [10.383, 3.038, 6.526], [3.394, 1.694, 6.66], [8.237, 10.115, 1.05], [10.47, 1.773, 3.773], [10.639, 10.87, 1.999], [6.168, 4.282, 3.245], [6.812, 7.607, 0.699], [2.772, 9.588, 6.96], [9.112, 7.205, 5.752], [0.98, 2.393, 0.993], [4.015, 2.099, 0.237], [2.677, 2.746, 9.055], [8.335, 4.747, 5.068], [4.127, 4.572, 7.815], [2.401, 5.801, 3.341], [5.085, 0.888, 8.791], [0.467, 5.351, 1.411], [2.885, 7.187, 0.961], [7.869, 2.374, 5.008], [2.424, 0.787, 4.327], [4.304, 4.808, 5.163], [8.687, 0.785, 7.686], [10.733, 5.471, 8.121], [1.793, 4.458, 6.645], [3.076, 6.866, 8.056], [4.864, 6.403, 2.74], [2.558, 0.022, 1.576], [2.406, 8.679, 3.677], [5.527, 3.392, 9.571], [0.904, 7.084, 6.046], [7.068, 9.557, 9.51], [0.511, 9.839, 6.094], [4.881, 2.452, 4.298], [7.809, 9.622, 6.443], [9.422, 1.767, 0.324], [5.794, 6.393, 9.379], [0.984, 8.576, 1.077], [10.375, 10.491, 9.749], [2.762, 3.009, 2.454], [8.271, 6.045, 2.802], [6.402, 5.72, 6.593], [10.772, 7.38, 3.317], [0.476, 1.345, 8.31], [5.972, 3.119, 7.088], [3.753, 4.79, 0.917], [5.825, 0.492, 6.176], [4.594, 8.554, 10.317], [8.838, 4.996, 0.407]], "Ta": [[6.166, 4.846, 8.357], [9.536, 6.18, 4.155], [3.185, 5.635, 6.547], [9.623, 3.13, 4.895], [5.926, 1.848, 10.76], [10.28, 7.07, 7.457], [6.575, 9.473, 0.381], [4.126, 0.97, 5.031], [9.509, 1.326, 9.276], [1.329, 6.761, 2.139], [1.82, 8.631, 5.485], [2.643, 3.335, 0.408], [7.529, 4.447, 1.906], [4.27, 2.47, 8.109]]}}, "structure_relaxed_by_dft": {"cubic_cell_side_angstrom": 10.816, "positions_angstrom": {"Hf": [[6.805, 10.774, 7.905], [1.384, 1.17, 2.624], [2.958, 9.242, 0.615], [7.927, 6.44, 10.116], [8.935, 1.168, 2.238], [7.1, 7.635, 6.6], [3.914, 4.44, 3.152], [6.757, 10.15, 4.795], [4.857, 6.622, 0.67], [6.41, 3.861, 5.219], [10.085, 9.355, 0.485], [4.513, 8.024, 3.7], [10.319, 3.73, 0.402], [0.787, 3.492, 8.106], [3.876, 8.566, 8.334], [0.994, 10.21, 8.025]], "O": [[6.912, 2.456, 1.329], [8.436, 7.259, 8.153], [4.821, 8.707, 1.772], [7.848, 4.791, 8.798], [9.873, 3.219, 9.223], [7.718, 0.122, 3.366], [5.62, 8.756, 7.42], [3.566, 7.433, 5.502], [10.606, 4.712, 4.244], [9.339, 7.647, 10.754], [2.456, 9.736, 9.441], [7.377, 1.247, 9.606], [0.299, 8.338, 8.419], [1.202, 4.244, 10.103], [9.081, 3.324, 2.35], [5.466, 0.095, 0.619], [4.772, 10.111, 4.152], [6.313, 5.089, 0.602], [6.388, 8.103, 4.655], [10.287, 3.035, 6.501], [3.284, 1.661, 6.636], [8.185, 10.053, 1.045], [10.394, 1.757, 3.752], [10.561, 10.806, 1.968], [6.095, 4.214, 3.227], [6.782, 7.489, 0.699], [2.753, 9.574, 6.854], [9.092, 7.187, 5.716], [0.958, 2.348, 0.94], [4.009, 2.086, 0.306], [2.674, 2.73, 9.07], [8.256, 4.744, 5.025], [4.065, 4.554, 7.774], [2.386, 5.775, 3.355], [5.02, 0.852, 8.757], [0.451, 5.357, 1.435], [2.889, 7.154, 0.963], [7.778, 2.361, 4.938], [2.331, 0.61, 4.339], [4.289, 4.811, 5.143], [8.589, 0.846, 7.585], [10.69, 5.451, 8.063], [1.781, 4.394, 6.573], [3.069, 6.852, 8.016], [4.859, 6.322, 2.708], [2.564, 0.046, 1.581], [2.406, 8.556, 3.548], [5.494, 3.329, 9.503], [1.033, 6.999, 6.032], [7.044, 9.448, 9.454], [0.429, 9.685, 6.063], [4.715, 2.428, 4.257], [7.786, 9.571, 6.415], [9.341, 1.766, 0.306], [5.769, 6.364, 9.313], [1.005, 8.551, 1.044], [10.278, 10.436, 9.632], [2.659, 2.982, 2.468], [8.185, 6.012, 2.753], [6.36, 5.687, 6.552], [10.704, 7.402, 3.337], [0.496, 1.363, 8.242], [5.897, 3.081, 7.027], [3.713, 4.748, 0.936], [5.736, 0.488, 6.151], [4.59, 8.483, 10.23], [8.753, 4.952, 0.392]], "Ta": [[6.108, 4.799, 8.309], [9.457, 6.16, 4.107], [3.123, 5.64, 6.493], [9.549, 3.12, 4.858], [5.876, 1.808, 10.73], [10.275, 7.059, 7.404], [6.525, 9.358, 0.406], [4.041, 0.915, 5.017], [9.421, 1.357, 9.189], [1.34, 6.779, 2.148], [1.82, 8.604, 5.378], [2.598, 3.306, 0.38], [7.46, 4.393, 1.888], [4.234, 2.439, 8.041]]}}, "run_times": ["melt and quench on the learned potential PET-MAD-S 1.6, 4 runs (97 atoms): 7,103 to 10,073 s each on 4 vCPUs (AMD EPYC).", "r²SCAN+rVV10 relaxation in VASP, 6 runs (97 atoms): 545 to 3,005 s each on 16 vCPUs (AMD EPYC, Intel Xeon).", "r²SCAN response to a field in VASP, 4 runs (97 atoms): 885 to 1,838 s each on 16 vCPUs (AMD EPYC, Intel Xeon).", "r²SCAN+rVV10 force constants in VASP, 4 runs (97 atoms): 678 to 1,033 s each on 16 vCPUs (AMD EPYC).", "r²SCAN+rVV10 elastic constants in VASP, 6 runs (97 atoms): 747 to 1,213 s each on 16 vCPUs (AMD EPYC, Intel Xeon).", "HSE06 levels in VASP, 4 runs (97 atoms): 205 to 305 s each on 16 vCPUs (AMD EPYC, Intel Xeon).", "r²SCAN optical spectrum in VASP, 4 runs (97 atoms): 444 to 608 s each on 16 vCPUs (Intel Xeon).", "melt and quench on the learned potential PET-MAD-S 1.6 (with VASP's single points, to correct its pressure), 2 runs (97 atoms): 3,775 to 5,157 s each on 4 vCPUs (AMD EPYC, Intel Xeon)."]}